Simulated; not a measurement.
{"formula": "Ti5WZn4", "space_group": "P4/mmm", "property": "relaxed structure and formation energy", "method": {"name": "r²SCAN", "program": "dft", "known_error": "On alloys and other crystals with few anions or none in our tests, it missed measured formation enthalpies by 0.05 eV per atom and volumes by 1.5% on average. Its competing phases and elements may have used any of our builds. Put on one zero, their energies agreed within 0.13 meV per atom in nine of ten, but about one magnetic run in fifty ended in another state."}, "notes": ["A learned potential took the relaxation's first steps, and DFT finished it. No distortion of lower symmetry was looked for, except any that an order of spins or orbitals brings, so the crystal may be unstable against one.", "The values with spin–orbit coupling rest on a further run, with no atom moved and the spins started along c. All the others leave it out.", "The hull is built from a list of measured and predicted phases of these elements, in the same method. Most of those were relaxed by a learned potential and then loosely by DFT, which in a few left the potential's cell as it was.", "In our tests the cohesive energies of 22 transition metals missed by 0.4 eV per atom on average, and a compound carries its elements' errors in proportion.", "The states at the Fermi level are averaged over about 0.1 eV.", "A label such as Ti1 counts that element's sites, in the structure's order.", "The formation energy is relative to ω-Ti (lower in r²SCAN than its usual form), bcc W and hcp Zn.", "Our list of phases has no other structure of this formula, so none was compared."], "caution": "Some of these results are doubtful; see the notes after them.", "values": {"formation_energy_eV_per_atom": -0.198, "energy_above_hull_meV_per_atom": 24, "cohesive_energy_eV_per_atom": 3.93, "band_gap_eV": 0.0, "states_at_fermi_level_per_eV_per_atom": 0.51, "unenhanced_sommerfeld_coefficient_mJ_per_K2_per_mol_of_atoms": 1.21, "density_g_per_cm3": 7.29, "volume_Å3_per_atom": 15.59, "magnetic_order": "antiferromagnetic", "kind_of_order_is_decided_in_this_method": true, "net_moment_μB_per_formula_unit": 0.0, "formation_energy_with_spin_orbit_eV_per_atom": -0.195, "band_gap_with_spin_orbit_eV": 0.0, "states_at_fermi_level_with_spin_orbit_per_eV_per_atom": 0.51, "dimensions_of_bonding": 3, "is_polar": false, "nearest_neighbours_Å": {"Ti–W": 2.7, "Ti–Zn": 2.72}, "neighbours": {"Ti1": "8 Zn at 2.72 Å and 6 Ti (2 at 3.07 and 4 at 3.18 Å)", "Ti2": "8 Zn (4 at 2.73 and 4 at 2.75 Å) and 6 Ti (1 at 3.07, 1 at 3.14 and 4 at 3.18 Å)", "Ti3": "4 W at 2.70 Å, 4 Zn at 2.74 Å and 6 Ti (1 at 2.99, 1 at 3.14 and 4 at 3.18 Å)", "W": "8 Ti at 2.70 Å, 2 Zn at 3.06 Å and 4 W at 3.18 Å", "Zn1": "8 Ti (4 at 2.72 and 4 at 2.73 Å) and 6 Zn (1 at 3.05, 1 at 3.12 and 4 at 3.18 Å)", "Zn2": "8 Ti (4 at 2.74 and 4 at 2.75 Å), 1 W at 3.06 Å and 5 Zn (1 at 3.12 and 4 at 3.18 Å)"}, "lowest_mixture_of_other_formulas": [{"formula": "TiZn", "space_group": "P4/mmm", "share_of_atoms": 0.65, "formation_energy_eV_per_atom": -0.263, "structure_is_by_analogy": true}, {"formula": "Ti2Zn", "space_group": "I4/mmm", "share_of_atoms": 0.225, "formation_energy_eV_per_atom": -0.18, "structure_is_from": "the Materials Project"}, {"formula": "TiW4", "space_group": "R-3m", "share_of_atoms": 0.125, "formation_energy_eV_per_atom": -0.085, "structure_is_from": "our own calculations"}], "energy_above_that_mixture_meV_per_atom": 24}, "structure": {"cell": {"a": 3.181, "c": 15.409}, "sites": [["Ti", "1a", 0, 0, 0], ["Ti", "2g", 0, 0, 0.1991], ["Ti", "2g", 0, 0, 0.4031], ["W", "1d", 0.5, 0.5, 0.5], ["Zn", "2h", 0.5, 0.5, 0.0989], ["Zn", "2h", 0.5, 0.5, 0.3014]], "relaxed_in": "r²SCAN", "before_relaxation": {"source": "a calculated one from the Alexandria database", "space_group": "P4/mmm", "cell": {"a": 3.197, "c": 15.423}, "sites": [["Ti", "1a", 0, 0, 0], ["Ti", "2g", 0, 0, 0.1994], ["Ti", "2g", 0, 0, 0.4031], ["W", "1d", 0.5, 0.5, 0.5], ["Zn", "2h", 0.5, 0.5, 0.0992], ["Zn", "2h", 0.5, 0.5, 0.2994]]}}, "notes_on_the_results": {"notes": ["Only some starts reach its moments, and DFT often gives such a metal moments that the real one lacks, so this one's may not be real.", "In its magnetic order, a distortion strains the crystal by up to 0.9%, which is averaged out in the structure that is given."]}, "run_times": {"relaxation_and_ground_state": ["The learned potential PET-MAD, first guess at the structure, which DFT may not use (10 atoms): 13 s on 4 vCPUs (Intel Xeon).", "r²SCAN single point, 9 runs: from 10 s (10 atoms, 256 k-points, light settings) to 29 s (10 atoms, 256 k-points, spin-polarised, light settings) on 4 vCPUs (AMD EPYC), summing to 2.7 min.", "r²SCAN single point, 11 runs (20 atoms, spin-polarised): from 12 s (128 k-points, light settings) to 41 s (288 k-points) on 16 vCPUs (AMD EPYC), summing to 3.8 min.", "r²SCAN relaxation, 3 runs: from 8 s (10 atoms, 288 k-points, 4 steps) to 30 s (20 atoms, 120 k-points, spin-polarised, 5 steps) on 16 vCPUs (AMD EPYC), summing to 48 s.", "r²SCAN single point with band energies (20 atoms, 288 k-points, bands at 167 k-points, spin-polarised): 64 s on 16 vCPUs (AMD EPYC).", "r²SCAN single point with density of states (20 atoms, 70 k-points, 560-point k-mesh for the density of states, spin-polarised): 40 s on 16 vCPUs (AMD EPYC).", "r²SCAN+SOC single point with density of states (20 atoms, 70 k-points, 560-point k-mesh for the density of states): 2.2 min on 16 vCPUs (AMD EPYC).", "Together these used 2.5 vCPU-hours."]}}